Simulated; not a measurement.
{"formula": "BiIn2AlSe6", "space_group": "C2/c", "property": "refractive index and optical absorption", "method": {"name": "r²SCAN+rVV10 by independent particles, moved to HSE06's gap, without excitons, local fields, phonons or spin–orbit coupling", "program": "dft", "known_error": "In our tests on 54 crystals with direct gaps over 1.2 eV, it missed the refractive index measured below the gap by 3% on average, while Abbe numbers were about a quarter too high, and absorption near the edge was often only half the measured."}, "notes": ["Local fields would lower the index and the absorption most for light polarised perpendicular to its layers. In our tests on four layered semiconductors, that index less the one within the layers was 0.2 to 0.6 too high, so a large birefringence may be half the real one, and a small one many times too small or of the wrong sign. If p, d or f levels of Bi form a band edge, spin–orbit coupling mixes them, which can brighten a weak or forbidden transition, though not one that parity forbids, and can shrink the spread between polarisations.", "The onsets share the error of HSE06's gap. In our tests on 56 compounds of Tl, Pb or Bi, HSE06 without spin–orbit coupling missed the measured gap by 0.5 eV on average, and was usually too wide.", "The remaining notes are on the crystal's structure and ground state.", "Without spin–orbit coupling, the gap in r²SCAN+rVV10 of a compound of Pb, Bi or Po can be far wider than the real one, as it is in PbTe and Bi₂Te₃.", "With spin–orbit coupling a gap in r²SCAN+rVV10 is usually too narrow, so it needn't be nearer the real one than the gap without."], "caution": "Some of these results are doubtful; see the notes after them.", "structure": {"cell": {"a": 12.941, "b": 13.558, "c": 7.114, "beta": 111.82}, "sites": [["Bi", "4e", 0, 0.0926, 0.25], ["In", "8f", 0.1039, 0.4107, 0.1407], ["Al", "4e", 0, 0.8284, 0.25], ["Se", "8f", 0.1316, 0.0656, 0.6798], ["Se", "8f", 0.1309, 0.2299, 0.0687], ["Se", "8f", 0.1248, 0.4121, 0.5242]], "relaxed_in": "r²SCAN+rVV10", "starting_structure": "a calculated one from the Alexandria database"}, "values": {"refractive_index_at_long_wavelengths": 2.82, "electronic_permittivity": 7.93, "refractive_index_at_589_nm": 3.28, "refractive_index_at_589_nm_by_polarisation": {"at 36° from a": 3.1, "along b": 3.27, "at 14° from c": 3.45}, "birefringence_at_long_wavelengths": 0.16, "birefringence_at_589_nm": 0.351, "abbe_number": null, "onset_of_direct_absorption_at_1_per_μm_eV": 2.24, "onset_above_band_gap_eV": 0.39, "onset_of_direct_absorption_at_10_per_μm_eV": 2.59, "direct_absorption_at_589_nm_per_μm": 0.12, "efficiency_of_an_ideal_solar_cell_0.5_μm_thick_by_direct_absorption_percent": 14.6}, "ground_state": {"method": "r²SCAN+rVV10", "program": "dft", "energy_above_hull_meV_per_atom": 71, "magnetic_order": "none"}, "notes_on_the_results": {"notes": ["Every transition is moved up by 0.39 eV, which makes the least direct gap 1.99 eV, as in HSE06. The band gap in HSE06 is 1.85 eV, and without phonons nothing is absorbed between the two.", "The transition across r²SCAN+rVV10's least direct gap, at Γ, is forbidden or nearly so: its Kane energy 2|p|²/m is under 0.01 eV. The first transition at that point whose mean Kane energy is 1 eV or more lies 0.56 eV higher.", "Some polarisation reaches 1 per μm at 2.21 eV, and at 2.42 eV all of them do, a spread of 0.20 eV. The first polarisation lies at 30° from c and the last along b, 90° apart.", "Up to 9 eV, the mean ε₂, smoothed by 0.1 eV, has peaks of 11 at 4.1 eV and 9.6 at 5.0 eV.", "Light of 589 nm lies above the direct gap, so the index there is the real part of a complex one, which we haven't tested and which can change fast with the wavelength. The mean index rises by 0.5443 from 656 to 486 nm, for an Abbe number of 4.2, which doesn't count, since the crystal absorbs at or near those wavelengths.", "Sunlight (AM1.5G) offers 18.2 mA/cm² above the band gap of 1.85 eV, of which a film 500 nm thick on a mirror, with no reflection at its front, absorbs 10.3 by direct transitions. With only the radiative loss of a perfect absorber with that gap, a film's efficiency would be 14.6%.", "Spin–orbit coupling, which is left out, narrows the least direct gap by 0.25 eV, and may move the onsets by as much. The absorption at 589 nm could then be much stronger.", "The remaining notes are on the crystal's structure and ground state.", "The ground state's band edges weren't searched for again with spin–orbit coupling, so its gap with that may be too wide."]}, "run_times": {"this_property": ["HSE06 single point with band energies (20 atoms, 24 k-points, bands at 7 k-points): 40 s on 32 vCPUs (AMD EPYC).", "r²SCAN+rVV10 single point with independent-particle optics (20 atoms, 36 k-points, 242 bands, k·p interpolation between the k-points): 45 s on 16 vCPUs (AMD EPYC).", "r²SCAN+rVV10 single point with independent-particle optics (20 atoms, 36 k-points, 1 k-point for the optics, 37 empty bands): 29 s on 16 vCPUs (AMD EPYC).", "Together these used 41 vCPU-minutes."]}}